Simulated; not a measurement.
{"formula": "YHfPd2", "space_group": "R-3m", "property": "electric field gradients and quadrupole couplings", "method": {"name": "r²SCAN", "program": "our DFT code", "known_error": "In our tests on 74 crystals, 83 quadrupole couplings of various elements lay typically 10% from the measured ones, and within 25% four times in five, though small ones can be far off."}, "notes": ["The gradients are for atoms at rest. Vzz is the tensor's principal value of largest size. A coupling is the size of eQVzz/h, for the isotope's tabulated quadrupole moment Q (Stone, IAEA, INDC(NDS)-0833, 2021).", "Spin–orbit coupling is left out, which can move the gradients at and beside Hf. In our tests it moved some heavy elements' by next to nothing, and Bi's in Bi₂Se₃ by over half.", "The gradient at Pd is what is left of large parts that cancel. In our repeats of gradients over 0.3 × 10²¹ V/m² that passed our other checks, our DFT code's and VASP's sizes differed by over a quarter at 3 of 36 sites of Pd and 12 of 55 of Pt."], "caution": "Some of these results are doubtful; see the notes after them.", "values": {"sites": {"Y": {"Vzz_1e21_V_per_m2": -7.77, "asymmetry": 0.0}, "Hf": {"Vzz_1e21_V_per_m2": 36.0, "asymmetry": 0.0, "Vzz_axis": "along c", "isotope": "177Hf", "quadrupole_coupling_size_MHz": 2936, "highest_NQR_line_MHz": 629}, "Pd": {"Vzz_1e21_V_per_m2": 0.46, "asymmetry": 0.0, "isotope": "105Pd", "quadrupole_coupling_size_MHz": 7.32, "highest_NQR_line_MHz": 2.2}}}, "structure": {"cell": {"a": 4.597, "c": 13.57}, "sites": [["Y", "3a", 0, 0, 0], ["Hf", "3b", 0, 0, 0.5], ["Pd", "6c", 0, 0, 0.2177]], "relaxed_in": "r²SCAN", "starting_structure": "a calculated one from the Alexandria database"}, "ground_state": {"method": "r²SCAN", "program": "our DFT code", "energy_above_hull_meV_per_atom": 96, "magnetic_order": "none"}, "notes_on_the_results": {"notes": ["At Y and Pd, a coarser mesh of k-points may change the gradient by up to a quarter, or by 0.04 × 10²¹ V/m² where it is small."]}, "run_times": {"this_property": ["Our DFT code, r²SCAN single point with electric field gradients, 2 runs (4 atoms): 19 s (5,488 k-points) and 25 s (12,096 k-points) on 16 vCPUs (Intel Xeon)."]}}